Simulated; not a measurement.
{"formula": "ScNbO4", "space_group": "Pnc2", "property": "point defect", "of": {"defect": "O vacancy", "site": ["O", "4c", 0.189, 0.2115, 0.2853]}, "method": {"name": "r²SCAN supercell at one k-point, searched from several starting structures in PBEsol, corrected for its size, and set against HSE06's band edges", "program": "VASP 6.6.1, with our DFT code for the band edges and the permittivity, and pydefect 0.10.1 for the correction", "known_error": "Seven anion vacancies' levels were 0.6 eV from measured ones on average; formation energies were 0.5 eV off for Schottky and Frenkel pairs, nearly all in halides, and a like calculation of neutral oxygen vacancies was 0.8 eV off."}, "notes": ["In such a compound of Nb, HSE06's gap may be too wide as well as too narrow, and the levels' depths err with it. The edges' error also passes into the formation energies of charged states, and of those with a shallow or localised carrier.", "The remaining notes are on the crystal's structure and ground state.", "In a wide-gap oxide of Ti, V, Nb, Ta, Mo or W, the gap in r²SCAN is typically 0 to 15% below the measured edge of absorption, by our tests."], "caution": "Some of these results are doubtful; see the notes after them.", "structure": {"cell": {"a": 5.104, "b": 4.813, "c": 5.705}, "sites": [["Sc", "2a", 0, 0, 0], ["Nb", "2b", 0.5, 0, 0.3667], ["O", "4c", 0.189, 0.2115, 0.2853], ["O", "4c", 0.337, 0.7397, 0.5658]], "relaxed_in": "r²SCAN", "starting_structure": "a calculated one from the Alexandria database"}, "values": {"host_band_gap_eV": 4.92, "stable_charges": [2, 1, 0], "further_charges_may_be_stable": true, "transition_levels": [{"charges": "+2/+1", "above_valence_band_eV": 3.45, "below_conduction_band_eV": 1.47}, {"charges": "+1/0", "above_valence_band_eV": 4.08, "below_conduction_band_eV": 0.83}], "formation_energy_with_fermi_level_at_valence_band_top_eV": {"+2": -5.11, "+1": -1.66, "0": 2.42}, "formation_energy_with_fermi_level_in_mid_gap_eV": -0.2, "growth_for_these_energies": {"favours_the_defect": "most", "chemical_potentials_from_elements_at_0_K_eV": {"O": -3.83}, "in_equilibrium_with": ["solid Sc₂O₃ from the Materials Project", "solid ScNb₃O₆ from our own calculations"]}, "opposite_growth": {"chemical_potentials_from_elements_at_0_K_eV": {"O": -1.1}, "in_equilibrium_with": ["O₂ gas at 1000 K and 1 bar"], "adds_to_formation_energy_eV": 2.73}, "unpaired_electrons": {"+2": 0, "+1": 1, "0": 0}, "capture_of_a_carrier": {"charge_before": 1, "captures": "hole", "zero_phonon_line_eV": 3.45, "relaxation_energy_eV": 0.99, "mean_phonon_energy_meV": 66, "huang_rhys_factor": 15.0, "classical_barrier_to_nonradiative_capture_eV": 1.52, "emission_peak_if_radiative_eV": 2.46, "emission_width_at_300_K_eV": 0.65}}, "ground_state": {"method": "r²SCAN", "program": "our DFT code", "energy_above_hull_meV_per_atom": 14, "magnetic_order": "none"}, "notes_on_the_results": {"notes": ["Charges from +2 to 0 were calculated, in a supercell of 96 atoms whose images lie 11.2 Å apart. There, at one mean-value k-point, away from Γ, VASP relaxed seven defect structures with PBEsol, and then, with r²SCAN, the best at each charge that the defect held. A relaxation stops, often at its first step in the second functional, once it is predicted to gain under 4 meV more in the first or 8 meV in the second, and that gain is counted. One that runs out of steps may have up to 50 meV left. The size correction (after Kumagai and Oba) uses a static permittivity of 18 to 29 by axis. Of two sites it is on the one that is lowest at a charge of +2, by 0.51 eV in PBEsol. Its other charges were started only there, and on another site its levels may differ.", "Aligned by the mean electrostatic potential, HSE06's valence-band top lies 0.71 eV below r²SCAN's, and its conduction-band bottom 0.43 eV above r²SCAN's, whose gap is 3.78 eV with the supercell's settings. Unless it is said below, a deep level stays put while those edges move, so its depth changes by that edge's shift.", "At a charge of +2, its nearest Nb (at first 1.94 Å away) moves about 0.35 Å outwards, and its 2 nearest Sc (at first 2.09 to 2.15 Å away) move about 0.25 Å outwards. At a charge of +1, with one unpaired electron and 71% of the atoms' spin on one Nb, its nearest Nb (at first 1.94 Å away) moves about 0.2 Å outwards, and its 2 nearest Sc (at first 2.09 to 2.15 Å away) move about 0.2 Å outwards. At a charge of 0, its nearest Nb (at first 1.94 Å away) moves about 0.05 Å outwards, and its 2 nearest Sc (at first 2.09 to 2.15 Å away) move about 0.05 Å outwards.", "At a charge of +1 the defect can capture a hole from the valence-band top, which frees 3.45 eV. The atoms then move, by 2.7 amu^½ Å in mass-weighted distance, and give 0.99 eV to phonons, so the emission peaks at 2.46 eV. Of that relaxation, 0.29 eV is the correction for the cell's size, mostly for the ions' polarisation beyond it. The motion and its forces are only those within the cell. By the forces that set off that motion, the phonons' mean energy is 66 meV, and so the Huang–Rhys factor is 15. That makes the band 0.61 eV wide at half its height in the cold, and 0.65 eV at 300 K. The two states' parabolas cross 1.5 eV up, which is the classical barrier to capture without light. Any error in HSE06's gap passes into these energies. Stiff modes rule the phonons' mean energy, so the Huang–Rhys factor is a lower bound. The hole is taken from its band's edge, though by this method it first traps itself in this crystal, by 0.66 eV, which would lower the zero-phonon line by as much. In our tests in GaN, this method's emission peaks were 0.15 to 0.9 eV too low.", "No run was made at a negative charge, since the search stops where PBEsol shows no level of the defect's own for more electrons, so such a state isn't ruled out.", "O₂ is taken as no richer than at 1000 K and 1 bar, and all else is at 0 K. With the Fermi level less than 2.56 eV above the valence-band top its energy is below zero, so it would form until it had pushed the Fermi level back.", "The remaining notes are on the crystal's structure and ground state.", "The crystal lies 14 meV per atom above another structure of this formula, one from the Materials Project in space group P2/c."]}, "run_times": {"this_property": ["Our DFT code, r²SCAN single point (12 atoms, 72 k-points): 8 s on 4 vCPUs (AMD EPYC).", "Our DFT code, HSE06 single point with band energies (12 atoms, 36 k-points, bands at 2 k-points): 35 s on 16 vCPUs (AMD EPYC).", "Our DFT code, r²SCAN single point with band energies (12 atoms, 128 k-points, bands at 4 k-points): 10 s on 4 vCPUs (AMD EPYC).", "Our DFT code, r²SCAN DFPT Γ-point phonons, permittivity and Born charges with their ground state (12 atoms, 72 k-points, further k-points of its own for the field's response): 21 s on 16 vCPUs (AMD EPYC).", "pydefect, finite-size charge corrections, 9 runs: 2 to 3 s each on 4 vCPUs, summing to 22 s.", "Its runs, timed or not, include those on the perfect crystal, and any on an element, but not those behind its hull of competing phases."]}}